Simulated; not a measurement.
{"formula": "Cu3Au", "space_group": "Pm-3m", "property": "the elastic constants, and the bulk, shear and Young's moduli, in HSE06", "method": {"name": "small strains in HSE06, starting from the crystal as relaxed in HSE06", "program": "dft", "run_in": "HSE06", "as_run": ["The DFT code strained the relaxed crystal in HSE06. Its stresses are corrected for a coarse k-mesh by runs of r²SCAN. r²SCAN has next to no gap there, so that correction is rough."], "in_general": "The crystal is relaxed in HSE06, with D3 dispersion if its ground state is in HSE06+D3 or has layers, chains or molecules, and strained slightly along each independent direction, in its magnetic order. Each cell's atoms are relaxed on a coarse k-mesh, and r²SCAN's change of stress on a fine one corrects for that, except in magnetic, correlated or nearly gapless insulators. The moduli are Hill's means at 0 K. The DFT code relaxes the crystal and each strained cell's atoms, and gives the stresses. Our own scripts combine them and fit the constants."}, "caution": "Some of these results are doubtful; see the notes after them.", "values": {"bulk_modulus_in_HSE06_in_GPa": 135, "shear_modulus_in_HSE06_in_GPa": 43, "Young's_modulus_in_HSE06_in_GPa": 116}, "structure": {"cell": {"a": 3.771}, "sites": [["Cu", "3c", 0, 0.5, 0.5], ["Au", "1a", 0, 0, 0]], "relaxed_in": "HSE06", "starting_structure": "a measured one from the Crystallography Open Database"}, "notes_on_the_results": {"notes": ["The DFT code strained the relaxed crystal in HSE06. Its stresses are corrected for a coarse k-mesh by runs of r²SCAN. r²SCAN has next to no gap there, so that correction is rough.", "Elastic constants in GPa (atoms relaxed under strains of about 2%): C₁₁ = 164, C₁₂ = 121, C₄₄ = 66.9.", "A polycrystal, by Hill's mean: bulk modulus 135 GPa, shear modulus 42.7 GPa, Young's modulus 116 GPa, Poisson's ratio 0.36.", "With 686 k-points on the coarse mesh in place of 500, the bulk and shear moduli are 135 and 47.7 GPa, and single strains' stiffnesses move by up to 32%.", "Held at the hybrid's lattice and not its own, and with its atoms relaxed, r²SCAN gives a bulk modulus of 138 GPa and a shear modulus of 44.7 GPa."], "on_the_method": {"caveats": ["With 686 k-points on the coarse mesh in place of 500, the bulk and shear moduli are 135 and 47.7 GPa, and single strains' stiffnesses move by up to 32%."]}}, "run_times": {"this_calculation": ["r²SCAN relaxation in a fixed cell for the elastic constants, 3 runs (4 atoms, 20×20×20 k-mesh, 1 step): 6 to 54 s each on 16 vCPUs, summing to 87 s.", "HSE06 relaxation in a fixed cell for the elastic constants, 2 runs (4 atoms, 500 k-points, 1 step): 35 to 36 s each on 16 vCPUs (AMD EPYC).", "r²SCAN single point for the elastic constants, 4 runs (4 atoms): from 4 s (500 k-points) to 11 s (686 k-points) on 4 vCPUs, summing to 30 s.", "r²SCAN single point for the elastic constants, 2 runs (4 atoms, 20×20×20 k-mesh): 12 to 16 s each on 16 vCPUs (AMD EPYC).", "HSE06 single point for the elastic constants, 2 runs (4 atoms, 686 k-points): 51 to 91 s each on 16 vCPUs (AMD EPYC).", "Together these used 89 vCPU-minutes."]}}